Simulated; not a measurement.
{"formula": "C4H8Cl4N3O2P3", "space_group": "Cc", "property": "refractive index and optical absorption", "method": {"name": "r²SCAN+rVV10 by independent particles, moved to HSE06's gap, without excitons, local fields, phonons or spin–orbit coupling", "program": "dft", "known_error": "In our tests on three crystals of molecules or rare-gas atoms the refractive index was 6 to 9% too high, partly because their relaxed cells are denser than the measured ones."}, "notes": ["The onsets rest on HSE06's gap, which is too narrow in such crystals, and leave out excitons, which lower a real edge and so take back much of that error, or reverse it. In our two tests, that gap lay 0.3 and 0.4 eV above the measured edge of absorption.", "Coordinates of k are in the reciprocal axes of the conventional cell.", "The remaining notes are on the crystal's structure and ground state.", "In a crystal of molecules, the gap in r²SCAN+rVV10 was typically 35 to 45% narrower than by G₀W₀ in our tests."], "values": {"refractive_index_at_long_wavelengths": 1.67, "electronic_permittivity": 2.8, "refractive_index_at_589_nm": 1.69, "refractive_index_at_589_nm_by_polarisation": {"nearly perpendicular to the bc plane": 1.68, "along b": 1.69, "at 7° from c": 1.7}, "birefringence_at_long_wavelengths": 0.027, "birefringence_at_589_nm": 0.028, "abbe_number": 54, "onset_of_direct_absorption_at_1_per_μm_eV": 6.22, "onset_above_band_gap_eV": 0.44, "onset_of_direct_absorption_at_10_per_μm_eV": 7.43, "direct_absorption_at_589_nm_per_μm": 0, "efficiency_of_an_ideal_solar_cell_0.5_μm_thick_by_direct_absorption_percent": 0.0}, "structure": {"cell": {"a": 14.617, "b": 5.993, "c": 15.366, "beta": 109.48}, "sites": [["C", "4a", 0, 0.0745, 0], ["C", "4a", 0.0163, 0.1756, 0.5015], ["C", "4a", 0.0461, 0.2637, 0.6001], ["C", "4a", 0.4249, 0.2069, 0.942], ["H", "4a", -0.006, 0.2151, 0.6337], ["H", "4a", 0.0506, 0.4455, 0.601], ["H", "4a", 0.0661, 0.1643, 0.037], ["H", "4a", 0.074, 0.2083, 0.4725], ["H", "4a", 0.1169, 0.1983, 0.6415], ["H", "4a", 0.3659, 0.227, 0.9703], ["H", "4a", 0.4375, 0.0299, 0.935], ["H", "4a", 0.4439, 0.3826, 0.53], ["P", "4a", 0.1918, 0.2616, 0.2995], ["P", "4a", 0.2783, 0.2622, 0.1659], ["P", "4a", 0.3752, 0.4479, 0.3359], ["O", "4a", 0.3919, 0.2932, 0.8477], ["O", "4a", 0.47, 0.3406, 0.4055], ["N", "4a", 0.1855, 0.2226, 0.1952], ["N", "4a", 0.2846, 0.3778, 0.3666], ["N", "4a", 0.3702, 0.3807, 0.2344], ["Cl", "4a", 0.0722, 0.4281, 0.2983], ["Cl", "4a", 0.171, 0.0339, 0.8528], ["Cl", "4a", 0.2356, 0.4295, 0.0451], ["Cl", "4a", 0.3175, 0.0326, 0.6254]], "relaxed_in": "r²SCAN+rVV10", "starting_structure": "a measured one from the Crystallography Open Database"}, "ground_state": {"method": "r²SCAN+rVV10", "program": "dft", "energy_above_hull_meV_per_atom": 176, "magnetic_order": "none"}, "notes_on_the_results": {"notes": ["Every transition is moved up by 1.08 eV, which makes the least direct gap 5.79 eV, as in HSE06. That is also its band gap, to within 0.02 eV.", "The transition across r²SCAN+rVV10's least direct gap, at the zone-boundary point k = (0.5, 0.5, −0.5), is weak: its Kane energy 2|p|²/m is 0.01 eV, as a mean over polarisations. The first transition at that point whose mean Kane energy is 1 eV or more lies 2.20 eV higher.", "Direct absorption that is under 1 per μm, but can still matter in a thick piece, begins at the least direct gap of 5.79 eV.", "Some polarisation reaches 1 per μm at 6.21 eV, and at 6.31 eV all of them do, a spread of 0.10 eV. The first polarisation lies along b and the last at 35° from a, 90° apart.", "Up to 13 eV, the mean ε₂, smoothed by 0.1 eV, has peaks of 0.39 at 6.7 eV, 2.5 at 8.1 eV, 3.5 at 11.0 eV and 5.1 at 11.6 eV."]}, "run_times": {"this_property": ["HSE06 single point with band energies (48 atoms, 15 k-points, bands at 6 k-points): 2.1 min on 16 vCPUs (Intel Xeon).", "r²SCAN+rVV10 single point with independent-particle optics (48 atoms, 36 k-points, 232 bands, k·p interpolation between the k-points): 81 s on 16 vCPUs (Intel Xeon).", "r²SCAN+rVV10 single point with independent-particle optics (48 atoms, 36 k-points, 1 k-point for the optics, 88 empty bands): 71 s on 16 vCPUs (Intel Xeon).", "Together these used 74 vCPU-minutes."]}}